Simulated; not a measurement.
{"formula": "TiPt12Ga3", "space_group": "P4/mmm", "property": "optical response and colour of a metal", "method": {"name": "r²SCAN", "program": "dft", "known_error": "In our tests on 21 metals, its reflectance near 633 nm missed the measured one by 4 percentage points in the median, but by 19 to 28 in copper, TiN and AuAl₂, and in an earlier test by 38 in VN."}, "notes": ["The spectrum is that of independent particles, without local fields or spin–orbit coupling. The free electrons' damping isn't calculated, but taken as 0.1 eV. The transitions between bands are smeared by 0.1 eV, and their lifetimes, which would smooth peaks and dips, are left out.", "A reflectance is a flat surface's at normal incidence, and the colour is that of its mirror reflection in daylight. They and ε are means over polarisations. The film is free-standing and has that mean ε, and the sunlight is AM1.5G. The sphere is far smaller than the wavelength, and a value for a range is a mean over photon energy.", "The lowest plasmon is taken as the first energy at which ε₁ rises through zero with an ε₂ under 2, or under 5 if that zero is sharp. The strongest peak of energy loss can lie far higher. Over 8 eV ε₁ often grazes zero, so the plasmon can be many eV wide, and another zero could have counted. Its energy hasn't been tested against measurement."], "values": {"unscreened_plasma_energy_of_free_electrons_eV": 3.44, "least_unscreened_plasma_energy_over_polarisations_eV": 3.25, "polarisation_of_plasmon_and_onset": "none, as they are those of the mean ε", "lowest_plasmon_eV": 21.41, "interband_onset_eV": null, "reflectance_percent": {"450 nm": 64, "550 nm": 64, "633 nm": 60, "650 nm": 60}, "permittivity_at_633_nm": {"ε1": 12, "ε2": 37}, "interband_ε2": {"0.5 eV": 25, "0.75 eV": 28, "1 eV": 29, "1.25 eV": 36, "1.5 eV": 30, "2 eV": 38, "3 eV": 21, "5 eV": 6.5}, "colour_CIELAB": {"L*": 83, "a*": -2, "b*": 0, "C*": 2}, "sunlight_absorbed_by_an_opaque_piece_percent": 40, "daylight_through_a_10_nm_film_percent": 10, "width_of_hyperbolic_range_eV": 0.0, "absorption_of_a_small_sphere_in_water_um2_per_um3": {"400 to 700 nm": 8.5, "700 to 1350 nm": 2.8}, "mean_interband_ε2_from_800_to_2500_nm": 30}, "structure": {"cell": {"a": 3.914, "c": 15.628}, "sites": [["Ti", "1a", 0, 0, 0], ["Pt", "1c", 0.5, 0.5, 0], ["Pt", "1d", 0.5, 0.5, 0.5], ["Pt", "2h", 0.5, 0.5, 0.2489], ["Pt", "4i", 0, 0.5, 0.1228], ["Pt", "4i", 0, 0.5, 0.3751], ["Ga", "1b", 0, 0, 0.5], ["Ga", "2g", 0, 0, 0.2544]], "relaxed_in": "r²SCAN", "starting_structure": "a calculated one from the Alexandria database"}, "ground_state": {"method": "r²SCAN", "program": "dft", "energy_above_hull_meV_per_atom": 5, "magnetic_order": "none"}, "notes_on_the_results": {"notes": ["The free electrons' plasma energy is 3.44 eV (3.5 across c and 3.2 along c). The mean ε₁ first rises through zero at 0.55 eV, but with an ε₂ of 31 that is too damped to count as a plasmon. The lowest zero that is sharp, or has little loss, is the plasmon at 21.41 eV.", "Up to 8 eV, the mean ε₂ of the transitions between bands has a local peak of 41 at 2.2 eV. It is already over 1 at 0.3 eV, the lowest energy that is looked at, so no onset is given. A clear window, in which it stays under 1 just above the plasmon, is looked for only where the plasmon lies under 5 eV.", "The absorption of a small sphere of it in water has no strong, clear peak between 0.5 and 5 eV, but rises to 80 μm² per μm³ by 5 eV. The sphere's plasmon needs ε₁ near −3.5 and a small ε₂.", "From 6.36 eV to 6.59 eV, ε₁ is negative for one polarisation and positive for another. But to count as hyperbolic it has to be larger in size than ε₂ in both, and no such range is 0.05 eV wide. Within that stretch it comes nearest at 6.48 eV, where ε is −0.35 + 6.4i across c and 0.24 + 6.3i along c."]}, "run_times": {"this_property": ["r²SCAN single point with independent-particle optics (16 atoms, 256 k-points, 128-point k-mesh for the optics, 273 bands, k·p interpolation between the k-points): 7.0 min on 4 vCPUs (Intel Xeon)."]}}